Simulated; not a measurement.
{"material": "amorphous Si₅₂Y₂₉K₁₃Ca₆ oxide", "nominal_atomic_percent": {"Ca": 2.31, "K": 5.0, "O": 61.54, "Si": 20.0, "Y": 11.15}, "how_its_cells_were_made": "The learned potential PET-MAD-S 1.6 cooled 6 melts of about 99 atoms (starting temperature 3700 to 4100 K) at 81 to 90 K/ps, with its pressure corrected to DFT's, to 45% of their starting temperature, and then to 300 K in a few ps. VASP, in r²SCAN+rVV10 without spin, then relaxed each glass's atoms and volume at 0 K. Springs kept the hot anions from pairing. So fast a quench leaves more disorder than a real glass has, and the composition may really crystallise or unmix.", "cell": "Number 5 of 6. One cell's values scatter about the glass's.", "atoms_in_the_cell": {"Ca": 2, "K": 5, "O": 61, "Si": 20, "Y": 11}, "structure": {"method": "A learned potential's quench, last relaxed in r²SCAN+rVV10 by our DFT code.", "cubic_cell_side_angstrom": 11.189, "positions_angstrom": {"Ca": [[10.47, 10.37, 10.62], [4.65, 7.85, 0.36]], "K": [[0.77, 3.1, 9.86], [8.94, 2.29, 2.35], [6.15, 8.39, 3.5], [3.59, 8.57, 6.81], [6.82, 7.75, 8.26]], "O": [[7.77, 4.08, 4.31], [8.78, 1.31, 5.71], [9.74, 5.67, 5.64], [4.87, 1.4, 8.53], [3.94, 0.45, 4.01], [7.97, 4.56, 1.66], [5.5, 3.65, 0.84], [2.58, 5.81, 2.76], [8.44, 5.31, 9.29], [2.53, 7.53, 8.96], [8.49, 9.17, 10.73], [10.57, 10.1, 5.93], [5.31, 5.8, 9.69], [2.13, 9.82, 4.62], [8.25, 10.8, 3.74], [2.32, 2.23, 7.75], [7.59, 4.01, 7.03], [1.16, 5.59, 5.15], [0.59, 8.62, 10.23], [4.65, 3.79, 7.69], [7.01, 7.16, 0.5], [3.25, 9.43, 10.53], [2.13, 3.16, 3.31], [1.55, 1.03, 5.29], [9.78, 7.05, 0.44], [7.49, 0.88, 8.64], [10.96, 3.08, 4.16], [8.93, 0.97, 10.81], [0.29, 2.19, 1.66], [3.28, 8.9, 2.34], [7.18, 6.62, 5.8], [6.8, 3.25, 9.44], [4.11, 1.9, 6.06], [10.27, 0.45, 8.62], [2.91, 5.03, 8.97], [0.18, 4.69, 2.03], [5.87, 5.47, 3.24], [1.78, 0.24, 2.67], [6.66, 1.4, 1.99], [1.33, 0.25, 0.15], [1.85, 10.0, 8.3], [7.91, 10.06, 6.27], [9.26, 2.82, 8.76], [9.26, 8.15, 5.17], [4.02, 1.72, 1.44], [0.07, 3.97, 6.76], [0.21, 6.58, 7.53], [10.51, 10.91, 1.81], [2.81, 6.46, 0.16], [8.38, 6.44, 3.47], [2.91, 7.5, 4.62], [5.26, 2.87, 4.07], [4.78, 6.23, 7.15], [8.47, 8.82, 2.05], [0.76, 8.19, 2.99], [9.35, 8.5, 7.88], [0.68, 5.79, 10.2], [5.93, 1.2, 10.82], [5.55, 9.87, 1.07], [6.24, 0.57, 5.22], [3.56, 4.82, 4.96]], "Si": [[2.22, 6.2, 9.87], [0.6, 3.36, 2.79], [0.64, 0.62, 1.54], [8.44, 7.96, 0.65], [7.47, 5.1, 3.07], [0.04, 5.56, 6.37], [8.58, 6.67, 5.06], [3.91, 2.32, 7.62], [8.05, 3.93, 8.55], [2.35, 0.18, 4.19], [5.0, 1.47, 4.75], [9.0, 1.25, 9.23], [4.44, 5.3, 8.42], [7.83, 0.14, 5.21], [6.26, 1.68, 9.32], [5.56, 2.03, 1.03], [2.57, 5.94, 4.36], [2.03, 9.0, 9.56], [9.31, 9.23, 6.48], [2.26, 8.58, 3.53]], "Y": [[0.79, 6.53, 1.28], [4.09, 4.04, 2.61], [10.25, 7.07, 9.34], [3.54, 10.77, 1.06], [10.03, 9.49, 3.42], [9.3, 3.32, 5.64], [1.82, 3.22, 5.55], [5.84, 4.83, 5.63], [0.68, 0.14, 7.18], [7.46, 10.76, 1.09], [6.92, 5.07, 11.06]]}}, "density": {"method": "The volume that VASP's r²SCAN+rVV10 gave after the learned potential's quench.", "known_error": "It was 4% from the measured density (root mean square) in 45 oxide glasses and dense films.", "g_per_cm3": 3.31}, "thermal_conductivity": {"method": "Calculated by the harmonic theory of Allen and Feldman, in r²SCAN+rVV10 without spin, by our plane-wave PAW DFT code. That relaxed the cell's atoms again at its volume, to 0.003 eV/Å, and found its force constants by perturbation theory, at 500 eV and Γ. They were interpolated to 4×4×4 wavevectors, with the long-ranged forces of the Born charges. A mode's diffusivity sums its couplings to the others by the heat flux, and we gave that sum's delta function a Gaussian's standard deviation of 1.2 meV, which is four spacings of the lower half of the modes. The modes have Bose–Einstein statistics, and the structure is frozen at every temperature. Anharmonicity, the long free paths of sound waves, any electrons' heat and a film's interfaces are left out.", "known_error": "It usually reads low, and it failed its check on films. For about 55 bulk oxide glasses at room temperature, it gave a median 0.8 of the measured value, and 0.65 to 1.1 for eight in ten. About a quarter of those were measured as diffusivities, which we multiplied by our own heat capacities. For 19 oxide and nitride films the median was 0.8 too, but that range was 0.5 to 1.6, and it predicted the changes between one laboratory's films no better than assuming none. In–Zn and In–Ga–Zn oxides read 0.45 to 0.75, and no oxide of Hf or Zr could be checked. Other temperatures are nearly unchecked, and the cold values can be much lower still, as Si₃N₄'s was at 100 K.", "at_300_k_w_per_m_k": 0.678, "along_x_y_and_z_at_300_k_w_per_m_k": [0.691, 0.725, 0.619], "by_temperature_w_per_m_k": {"100 K": 0.393, "150 K": 0.511, "200 K": 0.587, "250 K": 0.639, "300 K": 0.678, "400 K": 0.731, "500 K": 0.764, "600 K": 0.786}}, "dielectric_response": {"method": "Perturbation theory in r²SCAN+rVV10 by our DFT code, on a shifted 2×2×2 mesh, with the ions' part from the harmonic modes at Γ. One soft mode can dominate that part in a cell.", "known_error": "These weren't themselves checked against measurements. In 356 oxide cells both constants were a median 2% above those of a method in VASP, whose static constant erred by about 25% against measured oxides. That one was 1.6 to 1.8 times too high for five of nine films with much La or Zr, and only 0.4 to 0.6 of the four highest measured constants, those of Nb₂O₅, SrTa₂O₆, LaLuO₃ and a bismuth borate.", "electronic_dielectric_constant": 2.76, "static_dielectric_constant": 9.5, "mean_born_charges_e": {"Ca": 2.36, "K": 1.21, "O": -1.85, "Si": 3.13, "Y": 3.61}}, "run_times": ["r²SCAN+rVV10 relaxation, perturbation theory with a field and Allen–Feldman sums in our DFT code (99 atoms): 552 s on 16 vCPUs (AMD EPYC)."]}